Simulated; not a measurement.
{"formula": "Ca2Al2O5", "space_group": "Fmmm", "property": "point defect", "of": {"defect": "Si on Al's site", "site": ["Al", "8g", 0.3232, 0, 0]}, "method": {"name": "r²SCAN supercell at one k-point, searched from several starting structures in PBEsol, corrected for its size, and set against HSE06's band edges", "program": "VASP 6.6.1, with our DFT code for the band edges and the permittivity, and pydefect 0.10.1 for the correction"}, "notes": ["The remaining notes are on the crystal's structure and ground state.", "The crystal lies 28 meV per atom above another structure of this formula, a measured one (COD 9002389) in space group Ima2.", "The gap in r²SCAN is typically 20 to 30% too narrow, by our tests."], "caution": "Some of these results are doubtful; see the notes after them.", "structure": {"cell": {"a": 7.439, "b": 7.616, "c": 14.447}, "sites": [["Ca", "16m", 0, 0.227, 0.1437], ["Al", "8d", 0.25, 0, 0.25], ["Al", "8g", 0.3232, 0, 0], ["O", "8f", 0.25, 0.25, 0.25], ["O", "8h", 0, 0.3356, 0], ["O", "8i", 0, 0, 0.2619], ["O", "16n", 0.2185, 0, 0.1082]], "relaxed_in": "r²SCAN", "starting_structure": "a calculated one from the Alexandria database"}, "values": {"host_band_gap_eV": 5.16, "stable_charges": [1, -1], "further_charges_may_be_stable": true, "transition_levels": [{"charges": "+1/-1", "above_valence_band_eV": 3.8, "below_conduction_band_eV": 1.35}], "formation_energy_with_fermi_level_at_valence_band_top_eV": {"+1": -2.67, "-1": 4.94}, "formation_energy_with_fermi_level_in_mid_gap_eV": -0.09, "growth_for_these_energies": {"favours_the_defect": "most", "chemical_potentials_from_elements_at_0_K_eV": {"Si": -0.03, "Al": -0.65}, "in_equilibrium_with": ["the phases into which the crystal would decompose, in its place", "solid CaO from the Materials Project", "solid Ca₅Al₆O₁₄ from the Materials Project", "solid CaSi₂ from the Materials Project", "solid Ca₂SiO₄ from the Materials Project"]}}, "ground_state": {"method": "r²SCAN", "program": "our DFT code", "energy_above_hull_meV_per_atom": 28, "magnetic_order": "none"}, "notes_on_the_results": {"notes": ["Charges from +1 to −1 were calculated, in a supercell of 90 atoms whose images lie 11.0 Å apart. There, at one mean-value k-point, away from Γ, VASP relaxed 13 defect structures with PBEsol, and then, with r²SCAN, the best at each charge that the defect held. A relaxation stops, often at its first step in the second functional, once it is predicted to gain under 4 meV more in the first or 8 meV in the second, and that gain is counted. One that runs out of steps may have up to 50 meV left. The size correction (after Kumagai and Oba) uses a static permittivity of 9.8 to 11.7 by axis. Of two sites it is on the one that is lowest at a charge of +1, by 0.68 eV in PBEsol. Its other charges were started only there, and on another site its levels may differ.", "Aligned by the mean electrostatic potential, HSE06's valence-band top lies 0.80 eV below r²SCAN's, and its conduction-band bottom 0.19 eV above r²SCAN's, whose gap is 4.16 eV with the supercell's settings. Unless it is said below, a deep level stays put while those edges move, so its depth changes by that edge's shift.", "The level (+1/−1) is where those two charges cross, but the charge 0 may be stable between them, since the search for a trapped electron found only one that has at most a quarter of its orbital on any one atom, and whose depth this method can't give. The charge of −1 may not be stable at all, since the state at a charge of 0 may lie lower.", "At a charge of +1, it has 4 O at 1.61 to 1.69 Å, where Al had 4 O at 1.75 to 1.82 Å. At a charge of −1, it has 3 O at 1.67 to 1.76 Å, where Al had 4 O at 1.75 to 1.82 Å (of which 1 O is now 3.22 Å away), and lies 0.4 Å off the site, and one O atom has moved 1.5 Å away from the defect's site.", "These energies put the crystal 26 meV per atom above its competing phases of other formulas, which is within the functional's error, so it is taken as level with them, which narrows the chemical potentials' range or fixes them.", "These further numbers aren't settled. A state at a charge of 0 isn't counted, since a carrier might trap itself more deeply. If it is counted, then by r²SCAN's own states, at +1, 0 and −1, the metastable (+1/0) lies 0.49 eV below the conduction-band bottom. At a charge of 0 the search for a trapped electron found one that is bound by 0.95 eV, but only 15% of it lies on its leading atom. The distortion that traps the electron costs 1.87 eV, so that its light would peak at 2.34 eV.", "O₂ is taken as no richer than at 1000 K and 1 bar, and all else is at 0 K. With the Fermi level less than 2.67 eV above the valence-band top, or less than 0.22 eV below the conduction-band bottom, its energy is below zero, so it would form until it had pushed the Fermi level back.", "Only the nearest neighbours are listed, so longer bonds may be left out. HSE06 often makes so wide a gap too narrow, by a few tenths of an eV or, in the widest, by over 2 eV, so levels may lie further from one edge or both than is given, and one just inside the true gap may be missed. The edges' error also passes into the formation energies of charged states, and of those with a shallow or localised carrier."], "on_the_method": {"known_error": "Twenty donors' levels were 0.15 eV from measured ones on average, but the seven deeper than 0.1 eV were 0.4 off and the worst 1.4; formation energies were 0.5 eV off for Schottky and Frenkel pairs, nearly all in halides, and a like calculation of neutral oxygen vacancies was 0.8 eV off."}}, "run_times": {"this_property": ["Our DFT code, r²SCAN single point (18 atoms, 45 k-points): 8 s on 4 vCPUs (AMD EPYC).", "Our DFT code, HSE06 single point (18 atoms, 32 k-points): 25 s on 16 vCPUs (AMD EPYC).", "Our DFT code, r²SCAN single point with band energies (18 atoms, 96 k-points, bands at 4 k-points): 15 s on 4 vCPUs (AMD EPYC).", "Our DFT code, r²SCAN DFPT Γ-point phonons, permittivity and Born charges with their ground state (18 atoms, 45 k-points, further k-points of its own for the field's response): 24 s on 16 vCPUs (AMD EPYC).", "pydefect, finite-size charge corrections, 18 runs: 2 to 3 s each on 4 vCPUs (AMD EPYC), summing to 42 s.", "Its runs, timed or not, include those on the perfect crystal, and any on an element, but not those behind its hull of competing phases."]}}